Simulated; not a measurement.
{"formula": "Cs3Li2I5", "space_group": "Imm2", "property": "refractive index and optical absorption", "method": {"name": "r²SCAN+rVV10 by independent particles, moved to HSE06's gap, without excitons, local fields, phonons or spin–orbit coupling", "program": "dft", "known_error": "In our tests on 54 crystals with direct gaps over 1.2 eV, it missed the refractive index measured below the gap by 3% on average, while Abbe numbers were about a quarter too high, and absorption near the edge was often only half the measured."}, "notes": ["If p, d or f levels of I form a band edge, spin–orbit coupling mixes them, which can shrink the spread between polarisations.", "The onsets rest on HSE06's gap, which is too narrow in such halides, and leave out excitons, which lower a real edge and so take back part of that error. In our tests on five, that gap lay from 1.5 eV under the measured edge of absorption to 0.3 above it.", "The remaining notes are on the crystal's structure and ground state.", "The gap of a halide in r²SCAN+rVV10 is typically 25 to 35% too narrow, by our tests.", "With spin–orbit coupling a gap in r²SCAN+rVV10 is usually too narrow, so it needn't be nearer the real one than the gap without."], "caution": "Some of these results are doubtful; see the notes after them.", "values": {"refractive_index_at_long_wavelengths": 1.84, "electronic_permittivity": 3.38, "refractive_index_at_589_nm": 1.88, "refractive_index_at_589_nm_by_polarisation": {"along a": 1.88, "along b": 1.88, "along c": 1.89}, "birefringence_at_long_wavelengths": 0.006, "birefringence_at_589_nm": 0.008, "abbe_number": 26, "onset_of_direct_absorption_at_1_per_μm_eV": 5.05, "onset_above_band_gap_eV": 0.27, "onset_of_direct_absorption_at_10_per_μm_eV": 5.5, "direct_absorption_at_589_nm_per_μm": 0, "efficiency_of_an_ideal_solar_cell_0.5_μm_thick_by_direct_absorption_percent": 0.0}, "structure": {"cell": {"a": 4.644, "b": 27.165, "c": 6.468}, "sites": [["Cs", "2a", 0, 0, 0], ["Cs", "4d", 0, 0.1179, 0.4985], ["Li", "4d", 0, 0.2836, 0.4574], ["I", "2b", 0, 0.5, 0.0008], ["I", "4d", 0, 0.2699, 0.0269], ["I", "4d", 0, 0.384, 0.5038]], "relaxed_in": "r²SCAN+rVV10", "starting_structure": "a calculated one from the Open Quantum Materials Database"}, "ground_state": {"method": "r²SCAN+rVV10", "program": "dft", "energy_above_hull_meV_per_atom": 1, "magnetic_order": "none"}, "notes_on_the_results": {"notes": ["Every transition is moved up by 0.37 eV, which makes the least direct gap 4.78 eV, as in HSE06. That is also its band gap.", "The transition across r²SCAN+rVV10's least direct gap, at Γ, is allowed: its Kane energy 2|p|²/m is 1.90 eV, as a mean over polarisations (0.00 along a, 0.00 along b and 5.7 along c).", "Some polarisation reaches 1 per μm at 4.82 eV, and at 5.20 eV all of them do, a spread of 0.37 eV. By axis, it is first reached at 5.15 eV along a, 5.20 eV along b and 4.82 eV along c.", "Up to 12 eV, the mean ε₂, smoothed by 0.1 eV, has peaks of 6.4 at 6.6 eV and 6.0 at 8.3 eV.", "Spin–orbit coupling, which is left out, narrows the least direct gap by 0.23 eV, and may move the onsets by as much."]}, "run_times": {"this_property": ["HSE06 single point with band energies (10 atoms, 15 k-points, bands at 4 k-points): 19 s on 16 vCPUs (Intel Xeon).", "r²SCAN+rVV10 single point with independent-particle optics (10 atoms, 48 k-points, 24-point k-mesh for the optics, 127 bands, k·p interpolation between the k-points): 91 s on 4 vCPUs (Intel Xeon).", "r²SCAN+rVV10 single point with independent-particle optics (10 atoms, 48 k-points, 1 k-point for the optics, 32 empty bands): 63 s on 4 vCPUs (Intel Xeon).", "Together these used 15 vCPU-minutes."]}}